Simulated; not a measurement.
{"formula": "La2CuS4", "space_group": "P2_1/c", "property": "band gap under pressure", "method": {"name": "r²SCAN, from cells of slightly less and more volume with the shape and atoms relaxed, at 0 K", "program": "dft", "known_error": "In our tests of r²SCAN on nine mostly stiff crystals without moments, the gap's dE/d ln V was on average 1.0 eV from the measured one and its dE/dP 7 meV per GPa, though a soft crystal's error per GPa can be many times that."}, "notes": ["The remaining notes are on the crystal's structure and ground state.", "r²SCAN puts Cu's and Ag's filled d levels too high, so such a compound's gap is typically 0.6 to 1.1 eV too narrow, and can close."], "caution": "The crystal's structure or ground state is in some doubt; see the notes after the results.", "values": {"gap_slope_with_pressure_meV_per_GPa": -18.3, "gap_slope_with_log_volume_eV": 1.16, "least_direct_gap_slope_with_log_volume_eV": 1.33, "hydrostatic_bulk_modulus_GPa": 63.7}, "structure": {"cell": {"a": 7.76, "b": 7.584, "c": 10.919, "beta": 104.66}, "sites": [["La", "4e", 0.0295, 0.1251, 0.3249], ["La", "4e", 0.4404, 0.2021, 0.139], ["Cu", "4e", 0.1776, 0.6163, 0.4959], ["S", "4e", 0.0539, 0.2123, 0.5867], ["S", "4e", 0.2527, 0.605, 0.707], ["S", "4e", 0.2903, 0.0675, 0.875], ["S", "4e", 0.3897, 0.5548, 0.0259]], "relaxed_in": "r²SCAN", "starting_structure": "a measured one from the Crystallography Open Database"}, "ground_state": {"method": "r²SCAN", "program": "dft", "energy_above_hull_meV_per_atom": 1, "band_gap_eV": 1.81, "magnetic_order": "none"}, "notes_on_the_results": {"notes": ["With 2% less and more volume (steps of 0.02 in ln V), and the shape and atoms relaxed, the pressure changes by +1.35 and −1.20 GPa, which is a bulk modulus of 63.7 GPa. Each 1% of volume changes a by 0.26%, b by 0.29% and c by 0.52%, and the angles too.", "The r²SCAN gap changes by −25 meV when squeezed and by +21 meV when stretched, so dE/d ln V is 1.16 eV and dE/dP is −18.3 meV per GPa.", "The least direct gap changes by −28 meV when squeezed and by +25 meV when stretched, so its dE/d ln V is 1.33 eV and its dE/dP is −20.8 meV per GPa.", "The remaining notes are on the crystal's structure and ground state.", "Learned potentials relaxed some other structures of this formula and put them higher, and DFT didn't calculate them, so one may still be lower."]}, "run_times": {"this_property": ["r²SCAN relaxation in a fixed cell, 9 runs (28 atoms, 72 k-points): from 43 s (3 steps) to 79 s (6 steps) on 16 vCPUs (AMD EPYC), summing to 8.6 min.", "r²SCAN single point with band energies, 3 runs (28 atoms, 18 k-points): from 22 s to 23 s (both of those: bands at 45 k-points) on 16 vCPUs (AMD EPYC), summing to 67 s.", "Together these used 2.6 vCPU-hours."]}}